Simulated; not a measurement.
{"formula": "YZn5", "space_group": "P6/mmm", "property": "Bader charges", "method": {"name": "r²SCAN, with Bader's analysis of the density", "program": "our DFT code", "known_error": "In our tests on over 100 crystals, our DFT code's and VASP's mean charges of an element differed by 0.01 e in the median, and by about 0.3 e at most, in perchlorates, where our DFT code's match a calculation with all the electrons."}, "notes": ["A Bader charge is not an oxidation state: in a salt it's usually smaller, and in an alloy it also counts how the atoms share the space.", "Our own script averages the atoms' charges, and gives any maximum of the density on a bond between two like atoms of a non-metal or metalloid to those atoms.", "Electrons between the atoms, as in an electride, count as an atom's unless the density has a maximum there."], "values": {"mean_charges_e": {"Y": 1.64, "Zn": -0.33}, "mean_basin_volumes_Å3": {"Y": 16.6, "Zn": 16.5}}, "structure": {"cell": {"a": 5.266, "c": 4.133}, "sites": [["Y", "1a", 0, 0, 0], ["Zn", "2c", "1/3", "2/3", 0], ["Zn", "3g", 0.5, 0, 0.5]], "relaxed_in": "r²SCAN", "starting_structure": "a calculated one from the Materials Project"}, "ground_state": {"method": "r²SCAN", "program": "our DFT code", "energy_above_hull_meV_per_atom": 0, "magnetic_order": "none"}, "run_times": {"this_property": ["Our DFT code, r²SCAN single point with Bader charges (6 atoms, 1,200 k-points): 18 s on 4 vCPUs (Intel Xeon)."]}}